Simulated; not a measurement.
{"formula": "Ba8AuP5", "space_group": "I-4", "property": "effective masses", "method": {"name": "r²SCAN+rVV10 without spin–orbit coupling or phonons, as the bare bands' conductivity masses, averaged over each edge's carriers at 300 K", "program": "The DFT code and BoltzTraP2 26.3.1", "known_error": "In our tests against HSE06 with spin–orbit coupling, r²SCAN's mean masses were 8% off for the electrons of 12 semiconductors and 13% off for the holes of nine, which were mostly too light."}, "notes": ["A carrier's mass is the harmonic mean over directions.", "The distance to the next band is the least at one k-point, among the states within 0.1 eV of the edge.", "Spin–orbit coupling on its heavy atoms can change the masses markedly.", "Coordinates of k are in the reciprocal axes of the conventional cell.", "The remaining notes are on the crystal's structure and ground state.", "The gap in r²SCAN+rVV10 is typically 20 to 30% too narrow, by our tests.", "With spin–orbit coupling a gap in r²SCAN+rVV10 is usually too narrow, so it needn't be nearer the real one than the gap without."], "caution": "Some of these results are doubtful; see the notes after them.", "values": {"electron_mass_mₑ": 1.3, "electron_masses_by_direction_mₑ": {"in the ab plane": 10, "along c": 0.47}, "electron_density_of_states_mass_mₑ": 4.6, "effective_density_of_conduction_states_at_300_K_per_cm3": 2.5e+20, "conduction_bottom_at": "zone-boundary point k = (0.5, 0.5, 0.5)", "distance_to_the_next_conduction_band_eV": 0.06, "hole_mass_mₑ": 2.5, "hole_masses_by_direction_mₑ": {"in the ab plane": 3.4, "along c": 1.6}, "hole_density_of_states_mass_mₑ": 6.2, "effective_density_of_valence_states_at_300_K_per_cm3": 3.9e+20, "valence_top_at": "near k = (0.17, 0.5, 0)", "distance_to_the_next_valence_band_eV": 0.01}, "structure": {"cell": {"a": 9.784, "c": 9.695}, "sites": [["Ba", "8g", 0.0666, 0.1879, 0.3138], ["Ba", "8g", 0.0791, 0.3327, 0.9425], ["Au", "2a", 0, 0, 0], ["P", "2c", 0, 0.5, 0.25], ["P", "8g", 0.1307, 0.2548, 0.6254]], "relaxed_in": "r²SCAN+rVV10", "starting_structure": "a calculated one from the Alexandria database"}, "ground_state": {"method": "r²SCAN+rVV10", "program": "dft", "energy_above_hull_meV_per_atom": 0, "magnetic_order": "none"}, "notes_on_the_results": {"notes": ["HSE06 puts the valence top at Γ, so the holes' masses may differ from these."]}, "run_times": {"this_property": ["r²SCAN+rVV10 single point with band energies, 6 runs (14 atoms, 3×3×3 k-mesh): from 13 s (bands at 20 k-points) to 48 s (bands at 320 k-points) on 16 vCPUs (AMD EPYC), summing to 3.1 min.", "r²SCAN+rVV10 single point with band energies (14 atoms, 3×3×3 k-mesh, bands at 2 k-points): 14 s on 4 vCPUs (AMD EPYC).", "BoltzTraP2, band interpolation and Boltzmann transport (14 atoms, 10 bands, 654 irreducible k-points): 16 s on 4 vCPUs (AMD EPYC).", "Together these used 52 vCPU-minutes."]}}